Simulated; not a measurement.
{"formula": "Hf4Co3Ni", "space_group": "R-3m", "property": "relaxed structure and formation energy", "method": {"name": "r²SCAN", "program": "dft", "known_error": "On magnetic metals in our tests, it missed measured formation enthalpies by 0.08 eV per atom and volumes by 2% on average. Its competing phases and elements may have used any of our builds. Put on one zero, their energies agreed within 0.13 meV per atom in nine of ten, but about one magnetic run in fifty ended in another state."}, "notes": ["A learned potential took the relaxation's first steps, and DFT finished it. No distortion of lower symmetry was looked for, except any that an order of spins or orbitals brings, so the crystal may be unstable against one.", "The values with spin–orbit coupling rest on a further run, with no atom moved and the spins started along c. All the others leave it out.", "The hull is built from a list of measured and predicted phases of these elements, in the same method. Most of those were relaxed by a learned potential and then loosely by DFT, which in a few left the potential's cell as it was.", "In our tests the cohesive energies of 22 transition metals missed by 0.4 eV per atom on average, and a compound carries its elements' errors in proportion.", "The states at the Fermi level are averaged over about 0.1 eV.", "A label such as Hf1 counts that element's sites, in the structure's order.", "The formation energy is relative to hcp Hf, ferromagnetic fcc Co (lower in r²SCAN than its usual form) and ferromagnetic fcc Ni.", "Our list of phases has no other structure of this formula, so none was compared.", "r²SCAN puts the magnetic metals Cr, Fe and Co too low in energy beside many of their compounds, so one that has been made can seem unstable, most of all where that element is among its competing phases. In our tests, the formation energies of CoSb, Co₂P, Zr₂Co, HfCo₂, FeGe, FeSi and Cr₃Si lay about 0.1 to 0.2 eV per atom above measured ones, but those of Pt's alloys with Cr or Fe (CrPt₃, FePt, FePt₃ and Fe₃Pt) lay about as far below.", "r²SCAN can give a metal moments that are too large, or that the real one lacks, and can choose the wrong order."], "structure": {"cell": {"a": 4.481, "c": 21.935}, "sites": [["Hf", "6c", 0, 0, 0.125], ["Hf", "6c", 0, 0, 0.3753], ["Co", "3a", 0, 0, 0], ["Co", "6c", 0, 0, 0.2502], ["Ni", "3b", 0, 0, 0.5]], "relaxed_in": "r²SCAN", "before_relaxation": {"source": "a calculated one from the Alexandria database", "space_group": "R-3m", "cell": {"a": 4.472, "c": 21.865}, "sites": [["Hf", "6c", 0, 0, 0.1246], ["Hf", "6c", 0, 0, 0.3747], ["Co", "3a", 0, 0, 0], ["Co", "6c", 0, 0, 0.2508], ["Ni", "3b", 0, 0, 0.5]]}}, "values": {"formation_energy_eV_per_atom": -0.386, "energy_above_hull_meV_per_atom": 48, "cohesive_energy_eV_per_atom": 5.92, "band_gap_eV": 0.0, "states_at_fermi_level_per_eV_per_atom": 0.61, "unenhanced_sommerfeld_coefficient_mJ_per_K2_per_mol_of_atoms": 1.44, "density_g_per_cm3": 12.4, "volume_Å3_per_atom": 15.89, "magnetic_order": "ferrimagnetic", "kind_of_order_is_decided_in_this_method": true, "net_moment_μB_per_formula_unit": 2.02, "formation_energy_with_spin_orbit_eV_per_atom": -0.396, "band_gap_with_spin_orbit_eV": 0.0, "states_at_fermi_level_with_spin_orbit_per_eV_per_atom": 0.56, "dimensions_of_bonding": 3, "is_polar": false, "nearest_neighbours_Å": {"Hf–Co": 2.74, "Hf–Ni": 2.74}, "neighbours": {"Hf1": "5 Co (1 at 2.74 and 4 at 2.75 Å), 3 Ni at 2.74 Å and 6 Hf (3 at 3.16 and 3 at 3.17 Å)", "Hf2": "1 Ni at 2.74 Å, 7 Co (4 at 2.74 and 3 at 2.75 Å) and 6 Hf (3 at 3.16 and 3 at 3.17 Å)", "Co1": "8 Hf (2 at 2.74 and 6 at 2.75 Å) and 6 Co at 3.17 Å", "Co2": "8 Hf (4 at 2.74 and 4 at 2.75 Å), 3 Co at 3.17 Å and 3 Ni at 3.17 Å", "Ni": "8 Hf at 2.74 Å and 6 Co at 3.17 Å"}, "lowest_mixture_of_other_formulas": [{"formula": "HfCo", "space_group": "Pm-3m", "share_of_atoms": 0.75, "formation_energy_eV_per_atom": -0.412, "structure_is_from": "the Materials Project"}, {"formula": "HfNi", "space_group": "Cmcm", "share_of_atoms": 0.25, "formation_energy_eV_per_atom": -0.5, "structure_is_from": "the Materials Project"}], "energy_above_that_mixture_meV_per_atom": 48}, "run_times": {"relaxation_and_ground_state": ["The learned potential PET-OMat, first guess at the structure, which DFT may not use (8 atoms): 6 s on 4 vCPUs (AMD EPYC).", "r²SCAN single point (8 atoms, 108 k-points, spin-polarised): 32 s on 4 vCPUs (AMD EPYC).", "r²SCAN relaxation (8 atoms, 338 k-points, spin-polarised, 5 steps): 15 s on 16 vCPUs (AMD EPYC).", "r²SCAN single point, 6 runs (8 atoms, 392 k-points, light settings): from 12 s to 67 s (spin-polarised) on 4 vCPUs (AMD EPYC), summing to 2.7 min.", "r²SCAN single point, 6 runs (spin-polarised): from 20 s (8 atoms, 864 k-points) to 35 s (16 atoms, 196 k-points, light settings) on 16 vCPUs (AMD EPYC), summing to 2.8 min.", "r²SCAN single point with band energies (8 atoms, 864 k-points, bands at 180 k-points, spin-polarised): 26 s on 16 vCPUs (AMD EPYC).", "r²SCAN single point with density of states (8 atoms, 196 k-points, 1,568-point k-mesh for the density of states, spin-polarised): 13 s on 16 vCPUs (AMD EPYC).", "r²SCAN+SOC single point with density of states (8 atoms, 196 k-points, 1,568-point k-mesh for the density of states): 42 s on 16 vCPUs (AMD EPYC).", "Together these used 84 vCPU-minutes."]}}